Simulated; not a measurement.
{"formula": "NbWMo3", "space_group": "C2/m", "property": "plasma frequency and Fermi velocity", "method": {"name": "r²SCAN", "program": "The DFT code and BoltzTraP2 26.3.1", "known_error": "In our tests on 28 metals, its plasma frequencies missed the measured ones by 13% in the median and were mostly too high, most of all in the magnets Fe and FeSn, at 1.7 and 2.6 times the measured."}, "notes": ["The sums over the Fermi surface are at 300 K, without spin–orbit coupling. The plasma frequency is Drude's, unscreened. All electrons are taken to have one mean free path λ, which isn't calculated. Correlations that make electrons heavier are left out."], "caution": "Some of these results are doubtful; see the notes after them.", "structure": {"cell": {"a": 16.221, "b": 3.179, "c": 6.364, "beta": 101.03}, "sites": [["Nb", "4i", 0.1983, 0, 0.3466], ["W", "4i", 0.4016, 0, 0.955], ["Mo", "4i", 0.0008, 0, 0.7498], ["Mo", "4i", 0.1992, 0, 0.8513], ["Mo", "4i", 0.4013, 0, 0.449]], "relaxed_in": "r²SCAN", "starting_structure": "a calculated one from the Alexandria database"}, "values": {"plasma_frequency_eV": 6.85, "rms_fermi_velocity_1e5_m_per_s": 7.93, "resistivity_times_mean_free_path_1e-16_ohm_m2": 8.98, "lowest_plasma_frequency_eV": 6.46, "highest_plasma_frequency_eV": 7.06, "resistivity_times_mean_free_path_along_best_axis_1e-16_ohm_m2": 8.56, "resistivity_times_mean_free_path_along_worst_axis_1e-16_ohm_m2": 9.65}, "ground_state": {"method": "r²SCAN", "program": "dft", "energy_above_hull_meV_per_atom": 35, "magnetic_order": "none"}, "notes_on_the_results": {"notes": ["The plasma frequency is 7.06 eV along b, 7.00 at 15° from c and 6.46 at 15° from the normal to the bc plane, with a root mean square of 6.85. On their own k-mesh, these sums have 0.46 states per eV and atom at the Fermi level.", "The resistivity times λ is 8.56 × 10⁻¹⁶ Ω m² along b, 8.80 at 19° from c and 9.65 at 19° from the normal to the bc plane, with a harmonic mean of 8.98.", "These figures aren't quite converged: between the two densest k-meshes that were used, the lowest, the middle and the highest plasma frequency differ by 0.21, 0.26 and 0.26 eV, and their root mean square by 4%.", "A check of the slopes at some points suggests that the interpolation makes the plasma frequency about 5% too low."]}, "run_times": {"this_property": ["r²SCAN single point with band energies, 17 runs (10 atoms, 288 k-points): from 13 s (bands at 138 k-points) to 31 s (bands at 1,132 k-points) on 16 vCPUs (AMD EPYC), summing to 6.4 min.", "BoltzTraP2, band interpolation and Boltzmann transport, 4 runs (10 atoms): from 9 s (8 bands, 138 irreducible k-points) to 40 s (9 bands, 2,720 irreducible k-points) on 4 vCPUs (AMD EPYC), summing to 75 s.", "BoltzTraP2, band interpolation and Boltzmann transport (10 atoms, 9 bands, 7,921 irreducible k-points): 5.2 min on 32 vCPUs (AMD EPYC).", "Together these used 4.5 vCPU-hours."]}}